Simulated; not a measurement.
{"series": "A molecule breaks one of a surface atom's bonds (the proton's relay: none; the surface: Ge(111), with one H on each top Ge atom; the site: 1; the bond: to *Ge (a back bond); the atom's end groups: H(OH)₂; the atom's bonds to the solid: 1; the added atom: Si)", "what_changes": "the etchant", "about": "These values are gathered from the members' own records, and the series may have further members that aren't given here. A pair of members is compared in the methods that have both. The methods disagree on it if two put it in opposite orders, each by more than any stated margin, and it's otherwise too close to tell if one is within that margin. Signs are counted likewise. A percentage is null where the mean size is within the margin. Agreement between methods doesn't show that they're right.", "quantities": [{"quantity": "the barrier from the lowest earlier minimum on the surface to the saddle, in eV", "methods_and_checks": ["Plane-wave PAW DFT on slabs in VASP 6.6.1, with no zero-point terms. A learned potential proposed the structures, r²SCAN+rVV10 converged them, and any other method is a single point on those. Where 17 saddles from the same search were set against experiments, mostly for small molecules on silicon and metals, r²SCAN+rVV10's energy from the gas was off by 0.38 eV on average (70% of their mean size), and too low in 16. Against seven measured activation energies of eliminations from silanes, halodisilanes and germanes in the gas, r²SCAN+rVV10 with zero-point terms was off by 0.18 eV on average (8%), and missed our mark on the changes between like reactions (0.28 eV off, or about 100% of their mean size). On those molecules ωB97M-V (7%) and CCSD(T) (5%) met our marks. The highest step of one atom's removal didn't predict the measured activation energies of eight whole etches of Si and SiO₂, and missed our mark. Three of those, all by halogens or their atoms, had a stage for which no path to a stable product was found, and the other five were off by 0.8 eV on average (about 80%). These checks, and any counts of repeated searches, are from calculations in our DFT code, another code. The quickest 26 of 28 steps that were searched afresh in both codes had the same sort of outcome, though in one a search found only a part of the path. Their r²SCAN+rVV10 barriers and other energies differed by a mean 0.018 eV (under 2%), and by at most 0.05 eV but for two reaction energies (0.13 and 0.28 eV), whose searches probably found different products. The other 2 weren't compared. RPBE has no dispersion term, so can put a state that dispersion binds, as it does a large adsorbed molecule, far too high. The methods' agreement is therefore also counted without it. A value “on a cluster” is a hybrid's on the slab, corrected to the named method on a cluster that is cut from it, and so isn't independent of that hybrid's."], "members": [{"member": "HCl", "r²SCAN+rVV10": 1.15, "CCSD(T) on a cluster": 1.48, "HSE06-D3(BJ)": 1.27, "rev-vdW-DF2": 1.1, "RPBE": 1.37, "ωB97M-V on a cluster": 1.4}, {"member": "HF", "r²SCAN+rVV10": 1.44, "CCSD(T) on a cluster": 1.75, "HSE06-D3(BJ)": 1.6, "rev-vdW-DF2": 1.35, "RPBE": 1.37, "ωB97M-V on a cluster": 1.63}, {"member": "H₂O", "r²SCAN+rVV10": 1.08, "CCSD(T) on a cluster": 1.2, "HSE06-D3(BJ)": 1.14, "rev-vdW-DF2": 1.02, "RPBE": 1.1, "ωB97M-V on a cluster": 1.13}], "agreement": {"margin": 0.03, "all methods but CCSD(T) on a cluster and RPBE and ωB97M-V on a cluster": {"on_each_member's_sign": {"agree": 3, "disagree": 0}, "on_each_pair's_order": {"agree": 3, "disagree": 0}}, "all methods": {"on_each_member's_sign": {"agree": 3, "disagree": 0}, "on_each_pair's_order": {"agree": 2, "disagree": 0, "too_close_to_tell": 1}}, "HSE06-D3(BJ) against r²SCAN+rVV10": {"on_each_member's_sign": {"agree": 3, "disagree": 0}, "on_each_pair's_order": {"agree": 3, "disagree": 0}, "mean_difference": 0.113, "mean_absolute_difference_as_percent_of_the_mean_size": 9.3, "mean_absolute_difference_in_changes_between_members_as_percent_of_their_mean_size": 27.8}, "rev-vdW-DF2 against r²SCAN+rVV10": {"on_each_member's_sign": {"agree": 3, "disagree": 0}, "on_each_pair's_order": {"agree": 3, "disagree": 0}, "mean_difference": -0.0667, "mean_absolute_difference_as_percent_of_the_mean_size": 5.4, "mean_absolute_difference_in_changes_between_members_as_percent_of_their_mean_size": 11.1}, "CCSD(T) on a cluster against r²SCAN+rVV10": {"on_each_member's_sign": {"agree": 3, "disagree": 0}, "on_each_pair's_order": {"agree": 3, "disagree": 0}, "mean_difference": 0.253, "mean_absolute_difference_as_percent_of_the_mean_size": 20.7, "mean_absolute_difference_in_changes_between_members_as_percent_of_their_mean_size": 58.3}, "RPBE against r²SCAN+rVV10": {"on_each_member's_sign": {"agree": 3, "disagree": 0}, "on_each_pair's_order": {"agree": 2, "disagree": 0, "too_close_to_tell": 1}, "mean_difference": 0.0567, "mean_absolute_difference_as_percent_of_the_mean_size": 8.4, "mean_absolute_difference_in_changes_between_members_as_percent_of_their_mean_size": 80.6}, "ωB97M-V on a cluster against r²SCAN+rVV10": {"on_each_member's_sign": {"agree": 3, "disagree": 0}, "on_each_pair's_order": {"agree": 3, "disagree": 0}, "mean_difference": 0.163, "mean_absolute_difference_as_percent_of_the_mean_size": 13.4, "mean_absolute_difference_in_changes_between_members_as_percent_of_their_mean_size": 55.6}}}, {"quantity": "the largest rise on the whole way from the reactants to the products, any desorption included, in eV", "methods_and_checks": ["Plane-wave PAW DFT on slabs in VASP 6.6.1, with no zero-point terms. A learned potential proposed the structures, r²SCAN+rVV10 converged them, and any other method is a single point on those. Where 17 saddles from the same search were set against experiments, mostly for small molecules on silicon and metals, r²SCAN+rVV10's energy from the gas was off by 0.38 eV on average (70% of their mean size), and too low in 16. Against seven measured activation energies of eliminations from silanes, halodisilanes and germanes in the gas, r²SCAN+rVV10 with zero-point terms was off by 0.18 eV on average (8%), and missed our mark on the changes between like reactions (0.28 eV off, or about 100% of their mean size). On those molecules ωB97M-V (7%) and CCSD(T) (5%) met our marks. The highest step of one atom's removal didn't predict the measured activation energies of eight whole etches of Si and SiO₂, and missed our mark. Three of those, all by halogens or their atoms, had a stage for which no path to a stable product was found, and the other five were off by 0.8 eV on average (about 80%). These checks, and any counts of repeated searches, are from calculations in our DFT code, another code. The quickest 26 of 28 steps that were searched afresh in both codes had the same sort of outcome, though in one a search found only a part of the path. Their r²SCAN+rVV10 barriers and other energies differed by a mean 0.018 eV (under 2%), and by at most 0.05 eV but for two reaction energies (0.13 and 0.28 eV), whose searches probably found different products. The other 2 weren't compared. RPBE has no dispersion term, so can put a state that dispersion binds, as it does a large adsorbed molecule, far too high. The methods' agreement is therefore also counted without it. A value “on a cluster” is a hybrid's on the slab, corrected to the named method on a cluster that is cut from it, and so isn't independent of that hybrid's."], "members": [{"member": "HCl", "r²SCAN+rVV10": 1.15, "CCSD(T) on a cluster": 1.48, "HSE06-D3(BJ)": 1.27, "rev-vdW-DF2": 1.1, "RPBE": 1.37, "ωB97M-V on a cluster": 1.4}, {"member": "HF", "r²SCAN+rVV10": 1.44, "CCSD(T) on a cluster": 1.75, "HSE06-D3(BJ)": 1.6, "rev-vdW-DF2": 1.35, "RPBE": 1.37, "ωB97M-V on a cluster": 1.63}, {"member": "H₂O", "r²SCAN+rVV10": 1.08, "CCSD(T) on a cluster": 1.2, "HSE06-D3(BJ)": 1.14, "rev-vdW-DF2": 1.02, "RPBE": 1.1, "ωB97M-V on a cluster": 1.13}], "agreement": {"margin": 0.03, "all methods but CCSD(T) on a cluster and RPBE and ωB97M-V on a cluster": {"on_each_member's_sign": {"agree": 3, "disagree": 0}, "on_each_pair's_order": {"agree": 3, "disagree": 0}}, "all methods": {"on_each_member's_sign": {"agree": 3, "disagree": 0}, "on_each_pair's_order": {"agree": 2, "disagree": 0, "too_close_to_tell": 1}}, "HSE06-D3(BJ) against r²SCAN+rVV10": {"on_each_member's_sign": {"agree": 3, "disagree": 0}, "on_each_pair's_order": {"agree": 3, "disagree": 0}, "mean_difference": 0.113, "mean_absolute_difference_as_percent_of_the_mean_size": 9.3, "mean_absolute_difference_in_changes_between_members_as_percent_of_their_mean_size": 27.8}, "rev-vdW-DF2 against r²SCAN+rVV10": {"on_each_member's_sign": {"agree": 3, "disagree": 0}, "on_each_pair's_order": {"agree": 3, "disagree": 0}, "mean_difference": -0.0667, "mean_absolute_difference_as_percent_of_the_mean_size": 5.4, "mean_absolute_difference_in_changes_between_members_as_percent_of_their_mean_size": 11.1}, "CCSD(T) on a cluster against r²SCAN+rVV10": {"on_each_member's_sign": {"agree": 3, "disagree": 0}, "on_each_pair's_order": {"agree": 3, "disagree": 0}, "mean_difference": 0.253, "mean_absolute_difference_as_percent_of_the_mean_size": 20.7, "mean_absolute_difference_in_changes_between_members_as_percent_of_their_mean_size": 58.3}, "RPBE against r²SCAN+rVV10": {"on_each_member's_sign": {"agree": 3, "disagree": 0}, "on_each_pair's_order": {"agree": 2, "disagree": 0, "too_close_to_tell": 1}, "mean_difference": 0.0567, "mean_absolute_difference_as_percent_of_the_mean_size": 8.4, "mean_absolute_difference_in_changes_between_members_as_percent_of_their_mean_size": 80.6}, "ωB97M-V on a cluster against r²SCAN+rVV10": {"on_each_member's_sign": {"agree": 3, "disagree": 0}, "on_each_pair's_order": {"agree": 3, "disagree": 0}, "mean_difference": 0.163, "mean_absolute_difference_as_percent_of_the_mean_size": 13.4, "mean_absolute_difference_in_changes_between_members_as_percent_of_their_mean_size": 55.6}}}, {"quantity": "the saddle's energy from the gas, in eV", "methods_and_checks": ["Plane-wave PAW DFT on slabs in VASP 6.6.1, with no zero-point terms. A learned potential proposed the structures, r²SCAN+rVV10 converged them, and any other method is a single point on those. Where 17 saddles from the same search were set against experiments, mostly for small molecules on silicon and metals, r²SCAN+rVV10's energy from the gas was off by 0.38 eV on average (70% of their mean size), and too low in 16. Against seven measured activation energies of eliminations from silanes, halodisilanes and germanes in the gas, r²SCAN+rVV10 with zero-point terms was off by 0.18 eV on average (8%), and missed our mark on the changes between like reactions (0.28 eV off, or about 100% of their mean size). On those molecules ωB97M-V (7%) and CCSD(T) (5%) met our marks. The highest step of one atom's removal didn't predict the measured activation energies of eight whole etches of Si and SiO₂, and missed our mark. Three of those, all by halogens or their atoms, had a stage for which no path to a stable product was found, and the other five were off by 0.8 eV on average (about 80%). These checks, and any counts of repeated searches, are from calculations in our DFT code, another code. The quickest 26 of 28 steps that were searched afresh in both codes had the same sort of outcome, though in one a search found only a part of the path. Their r²SCAN+rVV10 barriers and other energies differed by a mean 0.018 eV (under 2%), and by at most 0.05 eV but for two reaction energies (0.13 and 0.28 eV), whose searches probably found different products. The other 2 weren't compared. RPBE has no dispersion term, so can put a state that dispersion binds, as it does a large adsorbed molecule, far too high. The methods' agreement is therefore also counted without it. A value “on a cluster” is a hybrid's on the slab, corrected to the named method on a cluster that is cut from it, and so isn't independent of that hybrid's."], "members": [{"member": "HCl", "r²SCAN+rVV10": 0.81, "CCSD(T) on a cluster": 1.19, "HSE06-D3(BJ)": 0.92, "rev-vdW-DF2": 0.77, "RPBE": 1.32, "ωB97M-V on a cluster": 1.09}, {"member": "HF", "r²SCAN+rVV10": 0.94, "CCSD(T) on a cluster": 1.35, "HSE06-D3(BJ)": 1.16, "rev-vdW-DF2": 0.9, "RPBE": 1.16, "ωB97M-V on a cluster": 1.2}, {"member": "H₂O", "r²SCAN+rVV10": 0.63, "CCSD(T) on a cluster": 0.83, "HSE06-D3(BJ)": 0.74, "rev-vdW-DF2": 0.62, "RPBE": 0.96, "ωB97M-V on a cluster": 0.74}], "agreement": {"margin": 0.03, "all methods but CCSD(T) on a cluster and RPBE and ωB97M-V on a cluster": {"on_each_member's_sign": {"agree": 3, "disagree": 0}, "on_each_pair's_order": {"agree": 3, "disagree": 0}}, "all methods": {"on_each_member's_sign": {"agree": 3, "disagree": 0}, "on_each_pair's_order": {"agree": 2, "disagree": 1}}, "HSE06-D3(BJ) against r²SCAN+rVV10": {"on_each_member's_sign": {"agree": 3, "disagree": 0}, "on_each_pair's_order": {"agree": 3, "disagree": 0}, "mean_difference": 0.147, "mean_absolute_difference_as_percent_of_the_mean_size": 18.5, "mean_absolute_difference_in_changes_between_members_as_percent_of_their_mean_size": 35.5}, "rev-vdW-DF2 against r²SCAN+rVV10": {"on_each_member's_sign": {"agree": 3, "disagree": 0}, "on_each_pair's_order": {"agree": 3, "disagree": 0}, "mean_difference": -0.03, "mean_absolute_difference_as_percent_of_the_mean_size": 3.8, "mean_absolute_difference_in_changes_between_members_as_percent_of_their_mean_size": 9.7}, "CCSD(T) on a cluster against r²SCAN+rVV10": {"on_each_member's_sign": {"agree": 3, "disagree": 0}, "on_each_pair's_order": {"agree": 3, "disagree": 0}, "mean_difference": 0.33, "mean_absolute_difference_as_percent_of_the_mean_size": 41.6, "mean_absolute_difference_in_changes_between_members_as_percent_of_their_mean_size": 67.7}, "RPBE against r²SCAN+rVV10": {"on_each_member's_sign": {"agree": 3, "disagree": 0}, "on_each_pair's_order": {"agree": 2, "disagree": 1}, "mean_difference": 0.353, "mean_absolute_difference_as_percent_of_the_mean_size": 44.5, "mean_absolute_difference_in_changes_between_members_as_percent_of_their_mean_size": 93.5}, "ωB97M-V on a cluster against r²SCAN+rVV10": {"on_each_member's_sign": {"agree": 3, "disagree": 0}, "on_each_pair's_order": {"agree": 3, "disagree": 0}, "mean_difference": 0.217, "mean_absolute_difference_as_percent_of_the_mean_size": 27.3, "mean_absolute_difference_in_changes_between_members_as_percent_of_their_mean_size": 54.8}}}, {"quantity": "the adsorption energy, in eV", "methods_and_checks": ["Plane-wave PAW DFT on slabs in VASP 6.6.1, with no zero-point terms. A learned potential proposed the structures, r²SCAN+rVV10 converged them, and any other method is a single point on those. Where 17 saddles from the same search were set against experiments, mostly for small molecules on silicon and metals, r²SCAN+rVV10's energy from the gas was off by 0.38 eV on average (70% of their mean size), and too low in 16. Against seven measured activation energies of eliminations from silanes, halodisilanes and germanes in the gas, r²SCAN+rVV10 with zero-point terms was off by 0.18 eV on average (8%), and missed our mark on the changes between like reactions (0.28 eV off, or about 100% of their mean size). On those molecules ωB97M-V (7%) and CCSD(T) (5%) met our marks. The highest step of one atom's removal didn't predict the measured activation energies of eight whole etches of Si and SiO₂, and missed our mark. Three of those, all by halogens or their atoms, had a stage for which no path to a stable product was found, and the other five were off by 0.8 eV on average (about 80%). These checks, and any counts of repeated searches, are from calculations in our DFT code, another code. The quickest 26 of 28 steps that were searched afresh in both codes had the same sort of outcome, though in one a search found only a part of the path. Their r²SCAN+rVV10 barriers and other energies differed by a mean 0.018 eV (under 2%), and by at most 0.05 eV but for two reaction energies (0.13 and 0.28 eV), whose searches probably found different products. The other 2 weren't compared. RPBE has no dispersion term, so can put a state that dispersion binds, as it does a large adsorbed molecule, far too high. The methods' agreement is therefore also counted without it. A value “on a cluster” is a hybrid's on the slab, corrected to the named method on a cluster that is cut from it, and so isn't independent of that hybrid's."], "members": [{"member": "HCl", "r²SCAN+rVV10": -0.34, "CCSD(T) on a cluster": -0.3, "HSE06-D3(BJ)": -0.35, "rev-vdW-DF2": -0.33, "RPBE": -0.04, "ωB97M-V on a cluster": -0.31}, {"member": "HF", "r²SCAN+rVV10": -0.5, "CCSD(T) on a cluster": -0.4, "HSE06-D3(BJ)": -0.44, "rev-vdW-DF2": -0.45, "RPBE": -0.21, "ωB97M-V on a cluster": -0.43}, {"member": "H₂O", "r²SCAN+rVV10": -0.45, "CCSD(T) on a cluster": -0.37, "HSE06-D3(BJ)": -0.4, "rev-vdW-DF2": -0.4, "RPBE": -0.14, "ωB97M-V on a cluster": -0.39}], "agreement": {"margin": 0.03, "all methods but CCSD(T) on a cluster and RPBE and ωB97M-V on a cluster": {"on_each_member's_sign": {"agree": 3, "disagree": 0}, "on_each_pair's_order": {"agree": 3, "disagree": 0}}, "all methods": {"on_each_member's_sign": {"agree": 3, "disagree": 0}, "on_each_pair's_order": {"agree": 2, "disagree": 0, "too_close_to_tell": 1}}, "HSE06-D3(BJ) against r²SCAN+rVV10": {"on_each_member's_sign": {"agree": 3, "disagree": 0}, "on_each_pair's_order": {"agree": 3, "disagree": 0}, "mean_difference": 0.0333, "mean_absolute_difference_as_percent_of_the_mean_size": 9.3, "mean_absolute_difference_in_changes_between_members_as_percent_of_their_mean_size": 43.7}, "rev-vdW-DF2 against r²SCAN+rVV10": {"on_each_member's_sign": {"agree": 3, "disagree": 0}, "on_each_pair's_order": {"agree": 3, "disagree": 0}, "mean_difference": 0.0367, "mean_absolute_difference_as_percent_of_the_mean_size": 8.5, "mean_absolute_difference_in_changes_between_members_as_percent_of_their_mean_size": 25.0}, "CCSD(T) on a cluster against r²SCAN+rVV10": {"on_each_member's_sign": {"agree": 3, "disagree": 0}, "on_each_pair's_order": {"agree": 2, "disagree": 0, "too_close_to_tell": 1}, "mean_difference": 0.0733, "mean_absolute_difference_as_percent_of_the_mean_size": 17.1, "mean_absolute_difference_in_changes_between_members_as_percent_of_their_mean_size": 37.5}, "RPBE against r²SCAN+rVV10": {"on_each_member's_sign": {"agree": 3, "disagree": 0}, "on_each_pair's_order": {"agree": 3, "disagree": 0}, "mean_difference": 0.3, "mean_absolute_difference_as_percent_of_the_mean_size": 69.8, "mean_absolute_difference_in_changes_between_members_as_percent_of_their_mean_size": 12.5}, "ωB97M-V on a cluster against r²SCAN+rVV10": {"on_each_member's_sign": {"agree": 3, "disagree": 0}, "on_each_pair's_order": {"agree": 3, "disagree": 0}, "mean_difference": 0.0533, "mean_absolute_difference_as_percent_of_the_mean_size": 12.4, "mean_absolute_difference_in_changes_between_members_as_percent_of_their_mean_size": 25.0}}}, {"quantity": "the reaction energy, in eV", "methods_and_checks": ["Plane-wave PAW DFT on slabs in VASP 6.6.1, with no zero-point terms. A learned potential proposed the structures, r²SCAN+rVV10 converged them, and any other method is a single point on those. Where 17 saddles from the same search were set against experiments, mostly for small molecules on silicon and metals, r²SCAN+rVV10's energy from the gas was off by 0.38 eV on average (70% of their mean size), and too low in 16. Against seven measured activation energies of eliminations from silanes, halodisilanes and germanes in the gas, r²SCAN+rVV10 with zero-point terms was off by 0.18 eV on average (8%), and missed our mark on the changes between like reactions (0.28 eV off, or about 100% of their mean size). On those molecules ωB97M-V (7%) and CCSD(T) (5%) met our marks. The highest step of one atom's removal didn't predict the measured activation energies of eight whole etches of Si and SiO₂, and missed our mark. Three of those, all by halogens or their atoms, had a stage for which no path to a stable product was found, and the other five were off by 0.8 eV on average (about 80%). These checks, and any counts of repeated searches, are from calculations in our DFT code, another code. The quickest 26 of 28 steps that were searched afresh in both codes had the same sort of outcome, though in one a search found only a part of the path. Their r²SCAN+rVV10 barriers and other energies differed by a mean 0.018 eV (under 2%), and by at most 0.05 eV but for two reaction energies (0.13 and 0.28 eV), whose searches probably found different products. The other 2 weren't compared. RPBE has no dispersion term, so can put a state that dispersion binds, as it does a large adsorbed molecule, far too high. The methods' agreement is therefore also counted without it. A value “on a cluster” is a hybrid's on the slab, corrected to the named method on a cluster that is cut from it, and so isn't independent of that hybrid's."], "members": [{"member": "HCl", "r²SCAN+rVV10": -0.72, "CCSD(T) on a cluster": -0.63, "HSE06-D3(BJ)": -0.54, "rev-vdW-DF2": -0.61, "RPBE": -0.94, "ωB97M-V on a cluster": -0.68}, {"member": "HF", "r²SCAN+rVV10": -1.24, "CCSD(T) on a cluster": -1.2, "HSE06-D3(BJ)": -0.99, "rev-vdW-DF2": -1.08, "RPBE": -1.39, "ωB97M-V on a cluster": -1.21}, {"member": "H₂O", "r²SCAN+rVV10": -0.76, "CCSD(T) on a cluster": -0.72, "HSE06-D3(BJ)": -0.54, "rev-vdW-DF2": -0.63, "RPBE": -0.92, "ωB97M-V on a cluster": -0.74}], "agreement": {"margin": 0.03, "all methods but CCSD(T) on a cluster and RPBE and ωB97M-V on a cluster": {"on_each_member's_sign": {"agree": 3, "disagree": 0}, "on_each_pair's_order": {"agree": 2, "disagree": 0, "too_close_to_tell": 1}}, "all methods": {"on_each_member's_sign": {"agree": 3, "disagree": 0}, "on_each_pair's_order": {"agree": 2, "disagree": 0, "too_close_to_tell": 1}}, "HSE06-D3(BJ) against r²SCAN+rVV10": {"on_each_member's_sign": {"agree": 3, "disagree": 0}, "on_each_pair's_order": {"agree": 2, "disagree": 0, "too_close_to_tell": 1}, "mean_difference": 0.217, "mean_absolute_difference_as_percent_of_the_mean_size": 23.9, "mean_absolute_difference_in_changes_between_members_as_percent_of_their_mean_size": 13.5}, "rev-vdW-DF2 against r²SCAN+rVV10": {"on_each_member's_sign": {"agree": 3, "disagree": 0}, "on_each_pair's_order": {"agree": 2, "disagree": 0, "too_close_to_tell": 1}, "mean_difference": 0.133, "mean_absolute_difference_as_percent_of_the_mean_size": 14.7, "mean_absolute_difference_in_changes_between_members_as_percent_of_their_mean_size": 9.6}, "CCSD(T) on a cluster against r²SCAN+rVV10": {"on_each_member's_sign": {"agree": 3, "disagree": 0}, "on_each_pair's_order": {"agree": 3, "disagree": 0}, "mean_difference": 0.0567, "mean_absolute_difference_as_percent_of_the_mean_size": 6.3, "mean_absolute_difference_in_changes_between_members_as_percent_of_their_mean_size": 9.6}, "RPBE against r²SCAN+rVV10": {"on_each_member's_sign": {"agree": 3, "disagree": 0}, "on_each_pair's_order": {"agree": 2, "disagree": 0, "too_close_to_tell": 1}, "mean_difference": -0.177, "mean_absolute_difference_as_percent_of_the_mean_size": 19.5, "mean_absolute_difference_in_changes_between_members_as_percent_of_their_mean_size": 13.5}, "ωB97M-V on a cluster against r²SCAN+rVV10": {"on_each_member's_sign": {"agree": 3, "disagree": 0}, "on_each_pair's_order": {"agree": 3, "disagree": 0}, "mean_difference": 0.03, "mean_absolute_difference_as_percent_of_the_mean_size": 3.3, "mean_absolute_difference_in_changes_between_members_as_percent_of_their_mean_size": 3.8}}}]}